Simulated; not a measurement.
{"formula": "Rb3NaNp2Te6", "space_group": "C2/m", "property": "magnetic ordering temperature, exchange couplings and magnons", "method": {"name": "r²SCAN linear response, with a classical Monte Carlo", "program": "The DFT code and UppASD 6.0.2", "known_error": "Our tests had too few crystals with such spins to give its error."}, "notes": ["These values belong to the calculated collinear order, which may well not be the real one, and another order would have others.", "The spins are turned slightly, with all the electrons free to relax, and the energy is mapped on E = −Σ J e·e over pairs of unit vectors, so a positive J favours parallel spins.", "The response is on a k-mesh of 45 points, with 252 empty bands and a smearing of 0.05 eV.", "The Curie–Weiss temperature is much rougher than an ordering temperature, and can have the wrong sign where couplings compete.", "With the same couplings, quantum spins S would have mean-field and Curie–Weiss temperatures (S + 1)/S times as large as these classical ones.", "The remaining notes are on the crystal's structure and ground state.", "A partly filled 5f shell has several states in r²SCAN, and a calculation can end in one that is up to 0.1 eV per atom above the lowest, with another gap and another ranking of the magnetic orders.", "The ground state's moments on neptunium are the spins alone, without the orbital moments that spin–orbit coupling brings. The real moments on neptunium, and their order, may be quite different, or they may vanish.", "With moments on an open 5f shell, the gap in r²SCAN+rVV10 was typically one to two thirds of HSE06's in our tests, both without spin–orbit coupling, which may narrow them.", "With spin–orbit coupling a gap in r²SCAN+rVV10 is usually too narrow, so it needn't be nearer the real one than the gap without.", "r²SCAN+rVV10 can choose the wrong magnetic order, or give one to a crystal that really has none."], "caution": "Some of these results are doubtful; see the notes after them.", "values": {"neel_temperature_K": null}, "structure": {"cell": {"a": 7.925, "b": 13.712, "c": 8.767, "beta": 107.39}, "sites": [["Rb", "2a", 0, 0, 0], ["Rb", "4g", 0, 0.3427, 0], ["Na", "2d", 0, 0.5, 0.5], ["Np", "4h", 0, 0.1677, 0.5], ["Te", "4i", 0.2142, 0, 0.698], ["Te", "8j", 0.2449, 0.3231, 0.7037]], "relaxed_in": "r²SCAN+rVV10", "starting_structure": "a calculated one from the Alexandria database"}, "ground_state": {"method": "r²SCAN+rVV10", "program": "dft", "energy_above_hull_meV_per_atom": 27, "magnetic_order": "antiferromagnetic"}, "notes_on_the_results": {"notes": ["Because of the f moments of Np, none of the figures below is given as a value.", "In this calculation it is an insulator. Its spins are Np 3.05 μB, with what they induce around them. Spin–orbit coupling is left out, and the functional describes the f moments of Np badly, so what follows may be far from the truth.", "The chief couplings in meV, each with the first atom's number of such neighbours and how their spins lie: Np–Np −1.56 (1 at 4.56 Å, opposed), −0.96 (1 at 4.56 Å, parallel), −2.03 (1 at 4.60 Å, opposed), −0.01 to +0.04 (6 at 7.92 Å, 67% opposed), −0.02 (4 at 8.77 Å, 75% opposed), −0.07 (2 at 9.16 Å, parallel).", "All of one atom's couplings add up to: Np +2.56 meV. In such a sum each counts as positive where it favours this order. The model fades them out between 7 and 14 Å, and each sum is of the faded ones, though the chief couplings are given whole. Pairs that the crystal's symmetry relates have different couplings in this order, which no Heisenberg model on a rigid lattice would give. The couplings are therefore averaged, and then add up to: Np +1.91 meV. In the model, parallel spins lie 3.4 meV per spin above this order, with the structure held.", "Cooled in UppASD, the model ends in another collinear order, 1.4 meV per spin below this order. That gain is 60.0% of the cooled state's energy. In that state the Np–Np pairs at 4.56 Å that are parallel in this order have a mean cosine of −1.00, and the Np–Np pairs at 9.16 Å that are parallel in this order have a mean cosine of −1.00. That is for the averaged couplings. With those that were calculated, a small turn lowers this order's energy markedly, so a canted state or another order may lie lower.", "In a classical Monte Carlo (UppASD) the cooled state orders at 7.0 K, against 18 K in mean field. That state isn't the collinear order that was calculated. Couplings from small turns may not hold so far from the calculated order, so they suggest only that turning some spins would lower it. In one direction its order has next to no stiffness, since its layers or chains are hardly coupled or since couplings cancel, and a lone layer or chain of such spins never quite orders. So the Monte Carlo's figure is only an estimate: the temperature at which the order spreads across the finite sample that was simulated, or across one of its layers. Whether and where the real crystal orders would depend on its anisotropy and on quantum fluctuations, which are left out. The Curie–Weiss temperature is −19 K for these classical spins.", "In our tests this response put near neighbours' couplings up to about 4 meV too far in favour of the order that it started from. With couplings as weak as these, that can decide whether the order is stable, and raise its temperature and its magnons' energies and speeds.", "The remaining notes are on the crystal's structure and ground state.", "The ground state's band edges weren't searched for again with spin–orbit coupling, so its gap with that may be too wide."]}, "run_times": {"this_property": ["r²SCAN single point (24 atoms, 18 k-points, spin-polarised, light settings): 3.5 min on 16 vCPUs (Intel Xeon).", "r²SCAN single point with exchange couplings (24 atoms, 45 k-points, spin-polarised): 27 min on 32 vCPUs (Intel Xeon).", "UppASD, classical Heisenberg Monte Carlo temperature scan with the model's ground state (4 spins and 104 couplings per cell, supercells of some thousands of spins): 71 s on 16 vCPUs (AMD EPYC).", "Together these used 16 vCPU-hours."]}}